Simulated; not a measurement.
{"formula": "SrTiRuO6", "space_group": "P2", "property": "magnetic ground state among collinear orders", "method": {"name": "r²SCAN", "program": "dft", "known_error": "On oxides and halides that come out as metals without a U in our tests, it told rightly whether a magnet has a net moment or is an antiferromagnet in 25 of 44, and gave moments to 32 of 38 that have no magnetic order. Its competing phases and elements may have used any of our builds. Put on one zero, their energies agreed within 0.13 meV per atom in nine of ten, but about one magnetic run in fifty ended in another state."}, "notes": ["The moments are spins alone, and a site's is that within a sphere whose radius is about 0.4 of its atom's shortest bond. That holds only a third to three quarters of a 4d or 5d ion's spin.", "A label such as Ru1 counts that element's sites, in the structure's order.", "The polarisation is averaged over about 0.1 eV.", "Without a U, r²SCAN can turn an insulating oxide or halide with moments into a metal.", "r²SCAN can give a metal moments that are too large, or that the real one lacks, and can choose the wrong order."], "caution": "Some of these results are doubtful; see the notes after them.", "values": {"magnetic_order": "ferromagnetic", "kind_of_order_is_decided_in_this_method": false, "net_moment_μB_per_formula_unit": 2.0, "magnetisation_T": 0.19, "site_moments_μB": {"Ru1": 1.39, "Ru2": 0.75, "O1": 0.09, "O6": 0.04, "O5": 0.12, "O2": 0.08, "O4": 0.09}, "spin_polarisation_at_fermi_level_percent": 100, "whole_band_gap_of_the_insulating_spin_eV": 1.45, "list_of_orders_from_another_structure_or_filling": [{"order": "parallel spins", "energy_meV_per_magnetic_atom": 0}, {"order": "spins opposed in none of the Ru–Ru pairs at 5.14 Å and all at 5.35 Å", "energy_meV_per_magnetic_atom": 6.1}, {"order": "spins opposed in 1/3 of the Ru–Ru pairs at 5.14 Å and none at 5.35 Å", "energy_meV_per_magnetic_atom": 22}, {"order": "spins opposed in 2/3 of the Ru–Ru pairs at 5.14 Å and all at 5.35 Å", "energy_meV_per_magnetic_atom": 32}]}, "structure": {"cell": {"a": 5.117, "b": 8.967, "c": 5.34, "beta": 90.66}, "sites": [["Sr", "1a", 0, 0, 0], ["Sr", "1c", 0.5, 0.4799, 0], ["Ti", "1b", 0, 0.3413, 0.5], ["Ti", "1d", 0.5, 0.8119, 0.5], ["Ru", "1b", 0, 0.6648, 0.5], ["Ru", "1d", 0.5, 0.1499, 0.5], ["O", "2e", 0.1265, 0.4976, 0.3009], ["O", "2e", 0.1769, 0.8094, 0.3031], ["O", "2e", 0.2158, 0.1872, 0.2936], ["O", "2e", 0.2998, 0.2917, 0.704], ["O", "2e", 0.3159, 0.6785, 0.7043], ["O", "2e", 0.3799, 0.994, 0.6981]], "relaxed_in": "r²SCAN", "starting_structure": "a calculated one from the Alexandria database"}, "ground_state": {"method": "r²SCAN", "program": "dft", "energy_above_hull_meV_per_atom": 72}, "notes_on_the_results": {"notes": ["By their coarse meshes of k-points, the list's energies can be several meV off.", "The runs in the list of orders had another structure, spin state or filling of the orbitals than the ground state, so their energies don't measure the coupling of its spins.", "The crystal's relaxation began in space group P312 with 9 atoms in the primitive cell, and didn't keep that symmetry.", "The magnetic order is undecided, since the lowest states are too close to rank with confidence. One of them has opposed spins and no net moment, and the values are for another.", "This is the lowest state found from nine collinear starts. The list's distances and energies, per Ru, are from rougher runs with fewer k-points, on the structure to which parallel spins first relaxed. With the two compared states relaxed and with the full k-points, the best other state (spins opposed in 1/3 of the pairs at 5.14 Å and none at 5.35 Å) lies 3.3 meV per Ru higher. The best other state turns over less often than the simplest orders do, as with two layers up and two down, or unevenly, as with one spin in four. Against parallel spins, the lowest of the simplest lies at +29 meV per Ru with the full k-points. The list leaves out further states, from +33 up.", "Parallel spins gain 25 meV per Ru on leaving the crystal's symmetry, under which the electrons share a degenerate level's orbitals equally. That comes from filling some of those orbitals rather than others, together with the distortion, and mostly from the filling if the atoms hardly move.", "It is a half-metal, with its gap in the minority spin.", "The ground state leaves out spin–orbit coupling, which is strong on Ru, and can change or remove the moments, and with them the order and any gap."]}}